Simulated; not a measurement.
{"formula": "La2Au2Si3", "space_group": "Cmcm", "property": "relaxed structure and formation energy", "method": {"name": "r²SCAN", "program": "our DFT code", "known_error": "On alloys and other crystals with few anions or none in our tests, it missed measured formation enthalpies by 0.05 eV per atom and volumes by 1.5% on average. Its competing phases and elements may have used any of our builds. Put on one zero, their energies agreed within 0.13 meV per atom in nine of ten, but about one magnetic run in fifty ended in another state."}, "notes": ["A learned potential took the relaxation's first steps, and DFT finished it. No distortion of lower symmetry was looked for, except any that an order of spins or orbitals brings, so the crystal may be unstable against one.", "The values with spin–orbit coupling rest on a further run, with no atom moved. All the others leave it out. In our tests on six compounds, our DFT code and VASP differed by 0.01 eV per atom on average in the coupling's effect on the formation energy.", "The hull is built from a list of measured and predicted phases of these elements, in the same method. Most of those were relaxed by a learned potential and then loosely by DFT, which in a few left the potential's cell as it was.", "In our tests the cohesive energies of 22 transition metals missed by 0.4 eV per atom on average, and a compound carries its elements' errors in proportion.", "The states at the Fermi level are averaged over about 0.1 eV.", "A label such as La1 counts that element's sites, in the structure's order.", "The formation energy is relative to double hcp La, fcc Au and diamond Si.", "Our list of phases has no other structure of this formula, so none was compared."], "structure": {"cell": {"a": 4.548, "b": 18.678, "c": 6.997}, "sites": [["La", "4c", 0, 0.0523, 0.25], ["La", "4c", 0, 0.8428, 0.25], ["Au", "8f", 0, 0.3179, 0.5521], ["Si", "4c", 0, 0.2233, 0.25], ["Si", "8f", 0, 0.4445, 0.0789]], "relaxed_in": "r²SCAN", "before_relaxation": {"source": "a calculated one from the Alexandria database", "space_group": "Cmcm", "cell": {"a": 4.536, "b": 18.694, "c": 7.04}, "sites": [["La", "4c", 0, 0.052, 0.25], ["La", "4c", 0, 0.8443, 0.25], ["Au", "8f", 0, 0.3169, 0.5511], ["Si", "4c", 0, 0.2231, 0.25], ["Si", "8f", 0, 0.4445, 0.0789]]}}, "values": {"formation_energy_eV_per_atom": -0.756, "energy_above_hull_meV_per_atom": 88, "cohesive_energy_eV_per_atom": 4.86, "band_gap_eV": 0.0, "states_at_fermi_level_per_eV_per_atom": 0.24, "unenhanced_sommerfeld_coefficient_mJ_per_K2_per_mol_of_atoms": 0.58, "density_g_per_cm3": 8.45, "volume_Å3_per_atom": 21.23, "magnetic_order": "none", "formation_energy_with_spin_orbit_eV_per_atom": -0.768, "band_gap_with_spin_orbit_eV": 0.0, "states_at_fermi_level_with_spin_orbit_per_eV_per_atom": 0.24, "dimensions_of_bonding": 3, "is_polar": false, "nearest_neighbours_Å": {"Si–Si": 2.35, "Au–Si": 2.54, "La–Au": 3.14, "La–Si": 3.19}, "neighbours": {"La1": "9 Si (1 at 3.19, 4 at 3.24 and 4 at 3.26 Å), 4 Au at 3.60 Å and 5 La (1 at 3.91 and 4 at 4.01 Å)", "La2": "6 Au (4 at 3.14 and 2 at 3.31 Å), 6 Si (2 at 3.19 and 4 at 3.20 Å) and 3 La (1 at 3.91 and 2 at 4.01 Å) [2 more Si at 3.71 Å]", "Au": "4 Si (1 at 2.54, 1 at 2.76 and 2 at 2.77 Å), 1 Au at 2.77 Å and 5 La (2 at 3.14, 1 at 3.31 and 2 at 3.60 Å) [2 more Au at 3.48 Å]", "Si1": "6 Au (2 at 2.76 and 4 at 2.77 Å) and 3 La at 3.19 Å [2 more La at 3.71 Å]", "Si2": "2 Si at 2.35 and 2.39 Å, 1 Au at 2.54 Å and 6 La (2 at 3.20, 2 at 3.24 and 2 at 3.26 Å)"}, "lowest_mixture_of_other_formulas": [{"formula": "La2AuSi3", "space_group": "Fmmm", "share_of_atoms": 0.429, "formation_energy_eV_per_atom": -0.906, "structure_is_from": "Alexandria"}, {"formula": "La3Au4Si4", "space_group": "Immm", "share_of_atoms": 0.393, "formation_energy_eV_per_atom": -0.846, "structure_is_from": "OQMD"}, {"formula": "LaAu2Si2", "space_group": "I4/mmm", "share_of_atoms": 0.179, "formation_energy_eV_per_atom": -0.693, "structure_is_from": "the Materials Project"}], "energy_above_that_mixture_meV_per_atom": 88}, "notes_on_the_results": {"notes": ["No lower state came from starting with parallel spins.", "It has no gap, as the valence and conduction bands overlap, by at least 0.55 eV.", "With spin–orbit coupling it has no gap, as the valence and conduction bands overlap by at least 0.48 eV. Without it there is none, as they overlap by at least 0.55 eV. The two overlaps come from different k-points, so a change in them needn't all be the coupling's."]}, "run_times": {"relaxation_and_ground_state": ["The learned potential PET-MAD, first guess at the structure, which DFT may not use (14 atoms): 10 s on 4 vCPUs (Intel Xeon).", "Our DFT code, r²SCAN single point, 2 runs (14 atoms): 12 s (135 k-points, light settings) and 18 s (36 k-points, spin-polarised) on 4 vCPUs (Intel Xeon).", "Our DFT code, r²SCAN single point, 3 runs (14 atoms): from 9 s (135 k-points, spin-polarised, light settings) to 18 s (360 k-points) on 16 vCPUs, summing to 39 s.", "Our DFT code, r²SCAN relaxation (14 atoms, 120 k-points, 6 steps): 10 s on 16 vCPUs (AMD EPYC).", "Our DFT code, r²SCAN single point with band energies, 4 runs (14 atoms, 162 k-points): from 11 s (bands at 46 k-points) to 29 s (bands at 493 k-points) on 16 vCPUs, summing to 68 s.", "Our DFT code, r²SCAN single point with density of states (14 atoms, 100 k-points, 800-point k-mesh for the density of states): 13 s on 16 vCPUs (Intel Xeon).", "Our DFT code, r²SCAN+SOC single point with density of states (14 atoms, 100 k-points, 800-point k-mesh for the density of states): 67 s on 16 vCPUs (Intel Xeon).", "Our DFT code, r²SCAN+SOC single point with band energies (14 atoms, 100 k-points, bands at 14 k-points): 29 s on 16 vCPUs (Intel Xeon).", "Together these used 63 vCPU-minutes."]}}